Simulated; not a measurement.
{"formula": "YIrF6", "space_group": "R-3", "property": "point defect", "of": {"defect": "Y vacancy"}, "method": {"name": "r²SCAN supercell at one k-point, searched from several starting structures in PBEsol, corrected for its size, and set against HSE06's band edges", "program": "VASP 6.6.1, with our DFT code for the band edges and the permittivity, and pydefect 0.10.1 for the correction"}, "notes": ["Charges from +1 to −3 were calculated, in a supercell of 48 atoms whose images lie 9.5 Å apart. There, at one mean-value k-point, away from Γ, VASP relaxed 17 defect structures with PBEsol, and then, with r²SCAN, the best at each charge that the defect held. A relaxation stops, often at its first step in the second functional, once it is predicted to gain under 4 meV more in the first or 8 meV in the second, and that gain is counted. One that runs out of steps may have up to 50 meV left. The size correction (after Kumagai and Oba) uses a static permittivity of 5.2 to 5.7 by axis.", "The band edges are HSE06's, by our DFT code, 4.5 eV apart. Aligned by the mean electrostatic potential, HSE06's valence-band top lies 1.02 eV below r²SCAN's, and its conduction-band bottom 0.69 eV above r²SCAN's, whose gap is 2.79 eV with the supercell's settings. These values leave out spin–orbit coupling, which narrows the ground state's gap by 0.36 eV. Unless it is said below, a deep level stays put while those edges move, so its depth changes by that edge's shift.", "Each charge's spin was chosen at a k-point that splits degenerate levels, and in PBEsol unless another came close there, so a higher one may be the true one.", "The remaining notes are on the crystal's structure and ground state.", "In our tests on compounds of Rh, Ir, Pd, Pt or Au with oxygen or a halogen, the gap in r²SCAN was typically 30 to 50% narrower than HSE06's, which may itself be too wide.", "With spin–orbit coupling a gap in r²SCAN is usually too narrow, so it needn't be nearer the real one than the gap without."], "caution": "Some of these results are doubtful; see the notes after them.", "structure": {"cell": {"a": 5.279, "c": 14.838}, "sites": [["Y", "3a", 0, 0, 0], ["Ir", "3b", 0, 0, 0.5], ["F", "18f", 0.0193, 0.3719, 0.2474]], "relaxed_in": "r²SCAN", "starting_structure": "a calculated one from the Alexandria database"}, "values": {"stable_charges": null, "transition_levels": null, "formation_energy_with_fermi_level_at_valence_band_top_eV": null, "formation_energy_with_fermi_level_in_mid_gap_eV": null}, "ground_state": {"method": "r²SCAN", "program": "our DFT code", "energy_above_hull_meV_per_atom": 73, "magnetic_order": "none"}, "notes_on_the_results": {"notes": ["The defect's levels aren't settled, since at a charge of +1, 0 and −1 a run didn't finish or didn't settle, and at a charge of −3 the whole cell rearranged. Started from the same rearrangement, the perfect supercell gains nothing that matters in PBEsol, so the rearrangement is the defect's own, and reaches too far for this cell.", "The study goes on without counting those runs of the defect, so none of the numbers below is settled. That leaves no calculated state at a charge of +1, 0 and −3, though one there may be stable. It may lie far lower, so any formation energy below may be far too high, and any charge beyond those that were calculated is a guess. As the Fermi level rises through the gap, the defect's charge goes from 0 to −1, then −2. (0/−1) isn't settled: at a charge of 0, a state that holds its hole may be missing. (−1/−2) lies 1.23 eV above the valence-band top and 3.27 eV below the conduction-band bottom. It isn't known whether the defect can turn positive. At a charge of −1 and −2 the hole has a wide orbital made of the band's own states, so that hole's energy is counted from the valence-band top, and moves with it from r²SCAN to HSE06.", "At a charge of −2, with one unpaired electron and 73% of the atoms' spin on six Ir, its 6 nearest F (at first 2.18 Å away) move about 0.3 Å outwards. At a charge of −1, with two unpaired electrons and 73% of the atoms' spin on six Ir, its 6 nearest F (at first 2.18 Å away) move about 0.25 Å outwards.", "Formation energy, not settled: 1.98 eV with the Fermi level in mid-gap (5.00 eV or less at the valence-band top and −2.51 eV at the conduction-band bottom), under the conditions of growth that favour the defect most, with a chemical potential, counted from the element at 0 K, of −11.77 eV for Y, in equilibrium with elemental Ir, solid YF₃ from the Materials Project and solid YIrF₇ (structure by analogy). Where the energy is below zero, the defect would form until it had moved the Fermi level. These energies put the crystal 73 meV per atom above its competing phases of other formulas, so it is taken as level with them, which narrows the chemical potentials' range or fixes them.", "At a charge of −1 the defect can capture an electron from the conduction-band bottom, which frees 3.27 eV. Its luminescence isn't settled, since its levels aren't, so these numbers are only for information. The atoms then move, by 0.9 amu^½ Å in mass-weighted distance, and give 0.43 eV to phonons, so the emission peaks at 2.84 eV. Of that relaxation, 0.33 eV is the correction for the cell's size, mostly for the ions' polarisation beyond it. The motion and its forces are only those within the cell. By the forces that set off that motion, the phonons' mean energy is 71 meV, and so the Huang–Rhys factor is 6.1. That makes the band 0.41 eV wide at half its height in the cold, and 0.44 eV at 300 K. The two states' parabolas cross 4.6 eV up, which is the classical barrier to capture without light. Any error in HSE06's gap passes into these energies.", "At a charge of +1, 0, −1 and −3 at least one starting structure didn't settle, or rearranged the whole cell, and is left out. At a charge of −1 or above, the vacancy's holes can bond the anions around it in many ways. So further starting structures brought those anions together, or moved one towards the empty site. The most promising new structures, if any, were also relaxed in r²SCAN, and count where it finds them clearly lower. A still lower one isn't ruled out. This method has missed carriers that trap themselves on low-spin Co in its oxides, so it may miss one on Ir here, and a level near a band edge may in truth be deeper.", "These further numbers aren't settled. A state at a charge of −3 isn't counted, since the whole cell rearranged. If it is counted, then by r²SCAN's own states, at −1, −2 and −3, (−2/−3) lies 1.33 eV above the valence-band top. A carrier in a wide orbital is counted from its band edge there, and moves with it from r²SCAN to HSE06. The energy of so spread a hole depends on the cell. At its one k-point, the perfect crystal's highest filled level lies 0.11 eV below the valence-band top. The formation energy in mid-gap is then 1.06 eV, under the conditions of growth that favour the defect most."], "on_the_method": {"known_error": "This sort of defect wasn't checked systematically, but donors' levels deeper than 0.1 eV were 0.4 eV from measured ones on average, and anion vacancies' 0.6 eV; formation energies were 0.5 eV off for Schottky and Frenkel pairs, nearly all in halides, and a like calculation of neutral oxygen vacancies was 0.8 eV off."}}, "run_times": {"this_property": ["Our DFT code, r²SCAN single point (8 atoms, 98 k-points): 5 s on 4 vCPUs (AMD EPYC).", "Our DFT code, HSE06 single point with band energies (8 atoms, 98 k-points, bands at 3 k-points): 31 s on 16 vCPUs (AMD EPYC).", "Our DFT code, r²SCAN single point with band energies (8 atoms, 196 k-points, bands at 4 k-points): 7 s on 4 vCPUs (AMD EPYC).", "Our DFT code, r²SCAN DFPT Γ-point phonons, permittivity and Born charges with their ground state (8 atoms, 5×5×5 k-mesh, further k-points of its own for the field's response): 17 s on 16 vCPUs (AMD EPYC).", "pydefect, finite-size charge corrections, 10 runs: 2 to 3 s each on 4 vCPUs, summing to 22 s.", "Its runs, timed or not, include those on the perfect crystal, and any on an element, but not those behind its hull of competing phases."]}}